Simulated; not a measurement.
{"series": "Ions by the loss of O from TeO2(OH)ₙ, in the gas", "what_changes": "the number of OH ligands, n", "about": "These values are gathered from the members' own records, and the series may have further members that aren't given here. A pair of members is compared in the methods that have both. The methods disagree on it if two put it in opposite orders, each by more than any stated margin, and it's otherwise too close to tell if one is within that margin. Signs are counted likewise. A percentage is null where the mean size is within the margin. Agreement between methods doesn't show that they're right.", "quantities": [{"quantity": "the threshold at 0 K of dissociative attachment, with the electron on what is lost, in eV", "methods_and_checks": ["A threshold is the least energy that an electron has to bring for the parts at rest, with no barrier or resonance calculated, and a negative one means that the step gives out energy. Single points in PySCF, in a triple-zeta basis with diffuse functions (quadruple zeta for CCSD(T)), on ωB97X-D3(BJ) structures, with a shared spin–orbit shift and, unless the value is vertical, zero-point energy. A member may never have been made. Each ion has the lowest form that any start reached. Other isomers weren't searched for, and may lie lower. Thresholds of attachment aren't checked against measurements."], "members": [{"member": "e⁻ + TeO2 → TeO + O⁻", "note": "ωB97M-V is 0.42 eV from CCSD(T) for this value, so the main value is unsure.", "ωB97M-V": 2.1, "PBE0-D3(BJ)": 2.14, "r²SCAN-D4": 2.27, "B2GP-PLYP-D3(BJ)": 2.39, "CCSD(T)": 2.52}, {"member": "e⁻ + TeO2(OH) → TeO(OH) + O⁻", "ωB97M-V": 1.03, "PBE0-D3(BJ)": 1.13, "r²SCAN-D4": 1.2, "B2GP-PLYP-D3(BJ)": 1.02, "CCSD(T)": 1.15}, {"member": "e⁻ + TeO2(OH)2 → TeO(OH)2 + O⁻", "ωB97M-V": 0.55, "PBE0-D3(BJ)": 0.67, "r²SCAN-D4": 0.75, "B2GP-PLYP-D3(BJ)": 0.68, "CCSD(T)": 0.88}], "agreement": {"margin": 0.05, "all methods": {"on_each_member's_sign": {"agree": 3, "disagree": 0}, "on_each_pair's_order": {"agree": 3, "disagree": 0}}, "PBE0-D3(BJ) against ωB97M-V": {"on_each_member's_sign": {"agree": 3, "disagree": 0}, "on_each_pair's_order": {"agree": 3, "disagree": 0}, "mean_difference": 0.0867, "mean_absolute_difference_as_percent_of_the_mean_size": 7.1, "mean_absolute_difference_in_changes_between_members_as_percent_of_their_mean_size": 5.2}, "r²SCAN-D4 against ωB97M-V": {"on_each_member's_sign": {"agree": 3, "disagree": 0}, "on_each_pair's_order": {"agree": 3, "disagree": 0}, "mean_difference": 0.18, "mean_absolute_difference_as_percent_of_the_mean_size": 14.7, "mean_absolute_difference_in_changes_between_members_as_percent_of_their_mean_size": 1.9}, "B2GP-PLYP-D3(BJ) against ωB97M-V": {"on_each_member's_sign": {"agree": 3, "disagree": 0}, "on_each_pair's_order": {"agree": 3, "disagree": 0}, "mean_difference": 0.137, "mean_absolute_difference_as_percent_of_the_mean_size": 11.7, "mean_absolute_difference_in_changes_between_members_as_percent_of_their_mean_size": 19.4}, "CCSD(T) against ωB97M-V": {"on_each_member's_sign": {"agree": 3, "disagree": 0}, "on_each_pair's_order": {"agree": 3, "disagree": 0}, "mean_difference": 0.29, "mean_absolute_difference_as_percent_of_the_mean_size": 23.6, "mean_absolute_difference_in_changes_between_members_as_percent_of_their_mean_size": 19.4}}}, {"quantity": "the threshold at 0 K of dissociative ionisation, in eV", "methods_and_checks": ["A threshold is the least energy that an electron has to bring for the parts at rest, with no barrier or resonance calculated, and a negative one means that the step gives out energy. Single points in PySCF, in a triple-zeta basis with diffuse functions (quadruple zeta for CCSD(T)), on ωB97X-D3(BJ) structures, with a shared spin–orbit shift and, unless the value is vertical, zero-point energy. A member may never have been made. Each ion has the lowest form that any start reached. Other isomers weren't searched for, and may lie lower. The check that follows covers only the members that are marked as within it. On 16 measured thresholds of dissociative ionisation (of halomethanes, three hydrides and three carbonyls), ωB97M-V is off by a mean of 0.25 eV (2.1%), which passes the limit of 3% that was set beforehand, as do its trends."], "members": [{"member": "e⁻ + TeO2 → TeO⁺ + O + 2 e⁻", "ωB97M-V": 12.9, "PBE0-D3(BJ)": 12.95, "r²SCAN-D4": 13.22, "B2GP-PLYP-D3(BJ)": 12.92, "CCSD(T)": 13.06}, {"member": "e⁻ + TeO2(OH) → TeO(OH)⁺ + O + 2 e⁻", "ωB97M-V": 11.28, "PBE0-D3(BJ)": 11.32, "r²SCAN-D4": 11.45, "B2GP-PLYP-D3(BJ)": 11.0, "CCSD(T)": 11.14}, {"member": "e⁻ + TeO2(OH)2 → TeO(OH)2⁺ + O + 2 e⁻", "note": "ωB97M-V is 0.43 eV from CCSD(T) for this value, so the main value is unsure.", "ωB97M-V": 11.99, "PBE0-D3(BJ)": 11.93, "r²SCAN-D4": 12.15, "B2GP-PLYP-D3(BJ)": 12.16, "CCSD(T)": 12.41}], "agreement": {"margin": 0.05, "all methods": {"on_each_member's_sign": {"agree": 3, "disagree": 0}, "on_each_pair's_order": {"agree": 3, "disagree": 0}}, "PBE0-D3(BJ) against ωB97M-V": {"on_each_member's_sign": {"agree": 3, "disagree": 0}, "on_each_pair's_order": {"agree": 3, "disagree": 0}, "mean_difference": 0.01, "mean_absolute_difference_as_percent_of_the_mean_size": 0.4, "mean_absolute_difference_in_changes_between_members_as_percent_of_their_mean_size": 6.8}, "r²SCAN-D4 against ωB97M-V": {"on_each_member's_sign": {"agree": 3, "disagree": 0}, "on_each_pair's_order": {"agree": 3, "disagree": 0}, "mean_difference": 0.217, "mean_absolute_difference_as_percent_of_the_mean_size": 1.8, "mean_absolute_difference_in_changes_between_members_as_percent_of_their_mean_size": 9.9}, "B2GP-PLYP-D3(BJ) against ωB97M-V": {"on_each_member's_sign": {"agree": 3, "disagree": 0}, "on_each_pair's_order": {"agree": 3, "disagree": 0}, "mean_difference": -0.03, "mean_absolute_difference_as_percent_of_the_mean_size": 1.3, "mean_absolute_difference_in_changes_between_members_as_percent_of_their_mean_size": 27.8}, "CCSD(T) against ωB97M-V": {"on_each_member's_sign": {"agree": 3, "disagree": 0}, "on_each_pair's_order": {"agree": 3, "disagree": 0}, "mean_difference": 0.147, "mean_absolute_difference_as_percent_of_the_mean_size": 2.0, "mean_absolute_difference_in_changes_between_members_as_percent_of_their_mean_size": 34.6}}}, {"quantity": "the threshold at 0 K of dissociative attachment, with the electron on what remains, in eV", "methods_and_checks": ["A threshold is the least energy that an electron has to bring for the parts at rest, with no barrier or resonance calculated, and a negative one means that the step gives out energy. Single points in PySCF, in a triple-zeta basis with diffuse functions (quadruple zeta for CCSD(T)), on ωB97X-D3(BJ) structures, with a shared spin–orbit shift and, unless the value is vertical, zero-point energy. A member may never have been made. Each ion has the lowest form that any start reached. Other isomers weren't searched for, and may lie lower. Thresholds of attachment aren't checked against measurements."], "members": [{"member": "e⁻ + TeO2 → TeO⁻ + O", "note": "ωB97M-V is 0.39 eV from CCSD(T) for this value, so the main value is unsure.", "ωB97M-V": 1.83, "PBE0-D3(BJ)": 1.82, "r²SCAN-D4": 2.14, "B2GP-PLYP-D3(BJ)": 2.24, "CCSD(T)": 2.22}, {"member": "e⁻ + TeO2(OH) → TeO(OH)⁻ + O", "ωB97M-V": 0.82, "PBE0-D3(BJ)": 0.92, "r²SCAN-D4": 1.18, "B2GP-PLYP-D3(BJ)": 0.76, "CCSD(T)": 0.84}, {"member": "e⁻ + TeO2(OH)2 → TeO(OH)2⁻ + O", "ωB97M-V": 0.85, "PBE0-D3(BJ)": 0.84, "r²SCAN-D4": 1.0, "B2GP-PLYP-D3(BJ)": 0.89, "CCSD(T)": 1.2}], "agreement": {"margin": 0.05, "all methods": {"on_each_member's_sign": {"agree": 3, "disagree": 0}, "on_each_pair's_order": {"agree": 2, "disagree": 1}}, "PBE0-D3(BJ) against ωB97M-V": {"on_each_member's_sign": {"agree": 3, "disagree": 0}, "on_each_pair's_order": {"agree": 2, "disagree": 0, "too_close_to_tell": 1}, "mean_difference": 0.0267, "mean_absolute_difference_as_percent_of_the_mean_size": 3.4, "mean_absolute_difference_in_changes_between_members_as_percent_of_their_mean_size": 10.9}, "r²SCAN-D4 against ωB97M-V": {"on_each_member's_sign": {"agree": 3, "disagree": 0}, "on_each_pair's_order": {"agree": 2, "disagree": 0, "too_close_to_tell": 1}, "mean_difference": 0.273, "mean_absolute_difference_as_percent_of_the_mean_size": 23.4, "mean_absolute_difference_in_changes_between_members_as_percent_of_their_mean_size": 20.8}, "B2GP-PLYP-D3(BJ) against ωB97M-V": {"on_each_member's_sign": {"agree": 3, "disagree": 0}, "on_each_pair's_order": {"agree": 2, "disagree": 0, "too_close_to_tell": 1}, "mean_difference": 0.13, "mean_absolute_difference_as_percent_of_the_mean_size": 14.6, "mean_absolute_difference_in_changes_between_members_as_percent_of_their_mean_size": 46.5}, "CCSD(T) against ωB97M-V": {"on_each_member's_sign": {"agree": 3, "disagree": 0}, "on_each_pair's_order": {"agree": 2, "disagree": 0, "too_close_to_tell": 1}, "mean_difference": 0.253, "mean_absolute_difference_as_percent_of_the_mean_size": 21.7, "mean_absolute_difference_in_changes_between_members_as_percent_of_their_mean_size": 36.6}}}]}